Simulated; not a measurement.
{"step": "H2O* → OH* + H*", "covered_by": "hfac*, 2 in the cell, or 1.3 a nm²", "abbreviations": {"hfac": "hexafluoroacetylacetonate, C5HO2F6"}, "face": "Rh(111)", "about": "Part of a network of reactions for the thermal atomic layer deposition of Rh on itself. The slab was cut from the crystal at rev-vdW-DF2's lattice (a = 3.811 Å), and is 6.6 Å thick, with its lowest 50% of atoms held. In rev-vdW-DF2's tests of this slab with Cl, CO and an adatom, a finer k-mesh than the energies' moved an energy of adsorption by up to 0.01 eV (0.6%), a wider cell (where the site was the same) by 0.04 eV (2.1%), and more held layers by 0.06 eV (3.0%), where the percentages are of those energies' mean size. The clean slab has no moment in rev-vdW-DF2, but r²SCAN+rVV10 has a magnetic state that is 3 meV an atom lower, which isn't used.", "method": "Plane-wave PAW DFT in our DFT code. rev-vdW-DF2 made the structures and vibrations, from starts that learned potentials proposed, and r²SCAN+rVV10, optB88-vdW and RPBE are single points on those structures. optB88-vdW is close kin to rev-vdW-DF2, so their agreement shows little. RPBE has no dispersion, so it binds large fragments too weakly, to the slab and to each other. A star marks what is adsorbed. Energies are electronic, with no zero-point energy unless they say so. PET-MAD ran with D3 dispersion. The slab is Rh100, with its lowest 50 atoms held, in a cell of 1.57 nm² by 25 Å, with a dipole correction. Its k-mesh is 2×2 shifted for structures and 3×3 for energies, which are extrapolated from a Gaussian smearing of 0.2 eV. Each energy had a search for lower electronic states. rev-vdW-DF2's also tested for a magnet, and the other methods have spin only where it found one. In a bond or a structure the slab's atoms are marked (s) and the layer's (l), and z is from the slab's highest atom under the layer alone. Atoms count as bonded within 1.22 times the sum of their covalent radii plus 0.1 Å, and hollows of different stacking aren't told apart. Wavenumbers are with the slab held still, so by the reduced mass the stretch of a bond to one of its atoms is too low, by up to about half where that atom is much the lighter. The layer is held still too, so the stretch of a heavy atom's bond to one of its light atoms can be several times too low. The layer's copies are spectators, and whatever the equation names is added to them. Every structure has that same count, which stay whole on the slab but are arranged anew, and its energy is taken against the layer alone, as its own search arranged it, which needn't be the lowest way. What is added can squeeze the spectators into the rest of a small cell, which can cost more than on a wide face at this coverage. Only a metal atom that is added, bare or in a complex, may bond to spectators, and not if one of its ligands is their like. Any other bond to one counts as another species, and so as another step. Whether such a layer would form, or last at a process's temperature, isn't tested here. Each reactant and product is at its lowest found, in a cell of its own with the whole layer.", "the_layer_alone_in_rev-vdW-DF2": {"copies_by_their_bonds": {"C to 1 Rh (×3); O to 1 Rh; O to 2 Rh": 2}}, "search": "The learned potential PET-MAD began 18 scans and 40 guesses with the bonds half made, tried tops in 64 further arrangements of the spectators, and refined the lowest. DFT tried 3 of its lowest paths, and a lower one may exist. Moves between sites, of the spectators too, are taken to be faster than the step.", "known_errors": ["Against 15 barriers of small molecules on Ru, Rh, Ir and NiAl, derived from measurements (three are those of functionals that match molecular beams, one of them RPBE), the mean absolute error was 0.41 eV (46% of the mean size) in rev-vdW-DF2, 0.50 (55%) in r²SCAN+rVV10, 0.35 (39%) in optB88-vdW and 0.16 (18%) in RPBE. On average rev-vdW-DF2 put the 7 from the gas 0.56 eV (77%) too low, the 5 splittings on the surface 0.29 eV (31%) too low and the 3 recombinations 0.28 eV (22%) too high. In rev-vdW-DF2, 29 differences between them of over 0.2 eV (0.87 on average) were 58% off, and 86% had the right sign. So rev-vdW-DF2 missed our pass mark (0.2 eV and 25%, with differences under 50% off and 85% right in sign). RPBE met it. Trends between faces are barely tested. No measured case had a halogen, a precursor or a large ligand, or was on Mo or a silicide.", "That check is of clean faces. Among spectators only two values were checked, water's binding among O on Ru and CO's barrier to burning among O on Rh (with 0.44 of a layer, against the measured 0.5), and the mean absolute error was 0.18 eV (20% of the mean size) in rev-vdW-DF2, 0.33 (37%) in r²SCAN+rVV10, 0.18 (21%) in optB88-vdW and 0.27 (30%) in RPBE. These are too few for a pass.", "A lower arrangement may exist. A fragment that is no step's reactant has seldom had such a start.", "Of 161 random states and tops on covered faces, a search twice as long from another seed found one lower by over 0.1 eV for 29 (18%), by 1.12 eV at most, and only a higher one for 25. It found one for 1 of the 2 that had none.", "In 14 random cases with no spin in the narrower cells, VASP's r²SCAN+rVV10 gave the saddles' heights over their two ends within 0.008 eV of this program's on average (1.0% of their mean size), and 0.04 eV at worst."], "outcome": "The top is a saddle that was converged on DFT's forces, with a negative curvature along its mode. DFT relaxations from its two sides gave the structures before and after it. Those could stop at 0.05 eV/Å, so either may be a shelf and no true minimum.", "top_above_the_reactants_eV": {"covered": {"rev-vdW-DF2": 1.29, "r²SCAN+rVV10": 1.36, "optB88-vdW": 1.33, "RPBE": 1.43, "range": "0.14 eV, 10% of their mean size (0.07 eV without RPBE)"}, "clean": {"rev-vdW-DF2": 0.92, "r²SCAN+rVV10": 0.97, "optB88-vdW": 0.95, "RPBE": 1.01}}, "top_above_the_free_molecule_eV": {"covered": {"rev-vdW-DF2": 0.23, "r²SCAN+rVV10": 0.13, "optB88-vdW": 0.24, "RPBE": 0.93, "range": "0.80 eV, 209% of their mean size (0.11 eV without RPBE)", "signs": "agree"}, "clean": {"rev-vdW-DF2": 0.41, "r²SCAN+rVV10": 0.32, "optB88-vdW": 0.44, "RPBE": 0.93}}, "top_above_the_products_eV": {"covered": {"rev-vdW-DF2": 0.92, "r²SCAN+rVV10": 1.05, "optB88-vdW": 0.91, "RPBE": 0.87, "range": "0.18 eV, 19% of their mean size (0.14 eV without RPBE)"}, "clean": {"rev-vdW-DF2": 0.95, "r²SCAN+rVV10": 1.14, "optB88-vdW": 0.94, "RPBE": 0.77}}, "reaction_energy_eV": {"covered": {"rev-vdW-DF2": 0.37, "r²SCAN+rVV10": 0.31, "optB88-vdW": 0.42, "RPBE": 0.55, "range": "0.24 eV, 58% of their mean size (0.11 eV without RPBE)", "signs": "agree"}, "clean": {"rev-vdW-DF2": -0.03, "r²SCAN+rVV10": -0.17, "optB88-vdW": 0.01, "RPBE": 0.24}}, "rise_of_the_top_from_the_clean_face_eV": {"rev-vdW-DF2": -0.18, "r²SCAN+rVV10": -0.19, "optB88-vdW": -0.19, "RPBE": 0.0, "range": "0.19 eV, 136% of their mean size (0.01 eV without RPBE)", "signs": "too near zero to tell"}, "rates": {"about": "By transition-state theory, at kT/h over the highest in free energy of the top and the two sides, with no tunnelling, diffusion or count of equivalent paths. Where two fragments meet, a constant is per site, and is to be multiplied by both coverages. The adsorbate's atoms vibrate harmonically on a rigid slab, with imaginary modes and those under 50 cm⁻¹ raised to that, which understates the entropy of what is loosely bound. They leave out the layer's own vibrations and the entropy of its arrangements.", "°C": [200, 300, 400], "forward": {"rev-vdW-DF2_zero_point_change_to_the_top_eV": -0.23, "rev-vdW-DF2_prefactor_over_the_top_at_300_°C_per_s": "1.2e+13", "log10_rate_constant_per_s": {"rev-vdW-DF2": [1.7, 3.8, 5.2], "r²SCAN+rVV10": [1.0, 3.2, 4.7], "optB88-vdW": [1.3, 3.4, 4.9], "RPBE": [0.3, 2.6, 4.2], "range": [1.4, 1.2, 1.0], "range_without_RPBE": [0.7, 0.6, 0.5]}}, "backward": {"rev-vdW-DF2_zero_point_change_to_the_top_eV": -0.08, "rev-vdW-DF2_prefactor_over_the_top_at_300_°C_per_s": "3.3e+13", "log10_rate_constant_per_s": {"rev-vdW-DF2": [4.5, 6.2, 7.3], "r²SCAN+rVV10": [3.1, 5.0, 6.4], "optB88-vdW": [4.6, 6.3, 7.4], "RPBE": [5.0, 6.6, 7.7], "range": [1.9, 1.6, 1.3], "range_without_RPBE": [1.5, 1.3, 1.0]}}, "from_the_gas": {"about": "Of an ideal gas that is trapped at every collision, and then either leaves or takes this step, on 15 sites a nm². It assumes a free way to where the path begins, which may be a ready hole in the layer, so the real chance may be orders of magnitude lower.", "collisions_per_site_and_s_at_10_Pa": [19000.0, 17000.0, 16000.0], "log10_chance_per_collision_if_the_way_in_is_free": {"rev-vdW-DF2": [-4.2, -3.9, -3.6], "r²SCAN+rVV10": [-3.1, -2.9, -2.8], "optB88-vdW": [-4.2, -3.9, -3.7], "RPBE": [-11.6, -10.0, -8.8], "range": [8.5, 7.1, 6.0], "range_without_RPBE": [1.1, 1.0, 0.9]}}}, "in_rev-vdW-DF2": {"apart": {"H2O*": "O to 1 Rh", "H*": "H to 3 Rh", "OH*": "O to 2 Rh"}, "along_the_path": {"before": {"eV_against_the_top_on_the_structures_mesh": -1.13, "parting_O1–H3_Å": 0.98, "bonded": "O to 1 Rh"}, "top": {"eV_against_the_top_on_the_structures_mesh": 0.0, "parting_O1–H3_Å": 1.59, "bonded": "O to 1 Rh; H to 1 Rh"}, "after": {"eV_against_the_top_on_the_structures_mesh": -0.89, "parting_O1–H3_Å": 2.99, "bonded": "O to 2 Rh; H to 3 Rh"}}, "at_the_top": {"bonds_to_the_slab_Å": {"O1–Rh(s)": [2.04], "H3–Rh(s)": [1.72]}, "own_bonds_Å": {"O1–H2": 0.98}, "bader_charge_e": -0.25, "bader_charges_e": {"O1": -0.94, "H2": 0.57, "H3": 0.11}, "work_function_eV": {"the_layer_alone": 5.93, "with_it": 5.96}, "wavenumbers_cm-1": "711i 105 215 305 473 685 896 1008 3502", "to_the_nearest_spectators_Å": ["H2–O(l) 2.01", "O1–H(l) 2.37"], "structure_Å": "O1 0.00 0.00 1.84; H2 -0.32 0.89 2.12; H3 -1.31 -0.49 1.08; Rh(s) 0.35 0.03 -0.17; Rh(s) -2.38 -0.04 -0.19; O(l) -1.27 2.63 1.79; H(l) 1.99 -1.16 2.38"}}, "notes": ["Some of the clean face's values are from a cell of another width."], "doubts": ["The barrier to getting through the layer from the gas has no estimate here, and may be what limits this step."], "run_times": ["a search for a fragment's layers with the learned potential PET-MAD (184 atoms): 4,902 s on 16 vCPUs (AMD EPYC).", "anneals by molecular dynamics, and relaxations with a learned potential, and not DFT (128 atoms): 99 s on one shared H100.", "relaxations with a learned potential, and not DFT (128 atoms): 2 s on one shared H100.", "rev-vdW-DF2 relaxation of a slab in our DFT code, 4 runs (128 atoms): 282 to 428 s each on 16 vCPUs (AMD EPYC).", "rev-vdW-DF2 single point on a slab in our DFT code, with a search for lower electronic states, 4 runs (128 to 131 atoms): 104 to 2,424 s each on 16 vCPUs (AMD EPYC, Intel Xeon).", "a search for a fragment's poses with the learned potential PET-MAD (103 atoms): 349 s on 16 vCPUs (Intel Xeon).", "a search for a step's saddles with the learned potential PET-MAD, 2 runs (103 to 131 atoms): 1,545 to 2,150 s each on 16 vCPUs (AMD EPYC, Intel Xeon).", "a search for a fragment's poses among spectators with the learned potential PET-MAD (131 atoms): 468 s on 16 vCPUs (AMD EPYC).", "rev-vdW-DF2 search for a saddle and its ends in our DFT code, with the learned potential PET-MAD choosing the steps (131 atoms): 1,943 s on 16 vCPUs (AMD EPYC).", "r²SCAN+rVV10 single point on a slab in our DFT code, with a search for lower electronic states, 2 runs (128 to 131 atoms): 566 to 762 s each on 16 vCPUs (Intel Xeon).", "optB88-vdW single point on a slab in our DFT code, with a search for lower electronic states, 2 runs (128 to 131 atoms): 129 to 548 s each on 16 vCPUs (AMD EPYC, Intel Xeon).", "RPBE single point on a slab in our DFT code, with a search for lower electronic states, 2 runs (128 to 131 atoms): 91 to 191 s each on 16 vCPUs (AMD EPYC, Intel Xeon).", "rev-vdW-DF2 force constants of an adsorbate by finite differences in our DFT code (131 atoms): 858 s on 16 vCPUs (Intel Xeon)."]}